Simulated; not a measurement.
{"formula": "KCrS2", "space_group": "R-3m", "property": "band gap", "method": {"name": "HSE06, without phonons or spin–orbit coupling", "program": "dft", "known_error": "In our tests on 44 magnetic insulators of 3d metals, HSE06 missed the measured gap, mostly an edge of absorption, by 0.7 eV on average, and was usually too wide."}, "notes": ["The least direct gap is taken within one spin.", "HSE06's band edges were sought on its k-mesh, at points where the ground state's bands lie at or near their edges, and where its own levels pointed to a narrower gap. So a place that symmetry doesn't fix is usually taken from those bands, and is only rough.", "HSE06 can open a false gap in a magnetic chalcogenide, pnictide or intermetallic compound of V, Cr, Fe, Co or Ni that is really a metal, or make a real gap far too wide: in one of our tests three times the measured one.", "Coordinates of k are in the reciprocal axes of the conventional cell.", "The remaining notes are on the crystal's structure and ground state.", "r²SCAN can choose the wrong magnetic order, or give one to a crystal that really has none."], "caution": "The crystal's structure or ground state is in some doubt; see the notes after the results.", "values": {"band_gap_eV": 2.47, "gap_type": "indirect", "valence_top_at": "Γ", "conduction_bottom_at": "near k = (0.24, 0, 0.95)", "least_direct_gap_eV": 2.88, "least_direct_gap_at": "near k = (0.22, 0, 0.93)"}, "structure": {"cell": {"a": 3.649, "c": 21.251}, "sites": [["K", "3a", 0, 0, 0], ["Cr", "3b", 0, 0, 0.5], ["S", "6c", 0, 0, 0.2261]], "relaxed_in": "r²SCAN", "starting_structure": "a measured one from the Crystallography Open Database"}, "ground_state": {"method": "r²SCAN", "program": "dft", "energy_above_hull_meV_per_atom": 0, "band_gap_eV": 1.83, "magnetic_order": "ferromagnetic", "kind_of_order_is_decided_in_this_method": false}, "notes_on_the_results": {"notes": ["Both edges belong to the majority spin.", "The remaining notes are on the crystal's structure and ground state.", "The magnetic order is undecided, since the lowest states are too close to rank with confidence.", "The gap depends on the order: in r²SCAN and on the same k-points, another state, with opposed spins and no net moment, has a gap that is 0.19 eV wider."]}, "run_times": {"this_property": ["HSE06 single point with band energies (4 atoms, 100 k-points, bands at 6 k-points, spin-polarised): 12 s on 16 vCPUs (AMD EPYC)."]}}